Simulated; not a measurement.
{"formula": "Eu2VMoO6", "space_group": "P-1", "property": "relaxed structure and formation energy", "method": {"name": "r²SCAN+U (U = 1 eV on V and 2.7 eV on Mo)", "program": "dft", "known_error": "On oxides and halides with a U in our tests, it missed measured formation enthalpies by 0.03 eV per atom and volumes by 1% on average. Its competing phases and elements may have used any of our builds. Put on one zero, their energies agreed within 0.13 meV per atom in nine of ten, but about one magnetic run in fifty ended in another state."}, "notes": ["The hull is built from a list of measured and predicted phases of these elements, in the same method. Most of those were relaxed by a learned potential and then loosely by DFT, which in a few left the potential's cell as it was.", "The energies of the metals with a U, and of O₂, F₂ and Cl₂, each have a shift that is fitted to measured formation enthalpies.", "A label such as O1 counts that element's sites, in the structure's order.", "Our list of phases has no other structure of this formula, so none was compared.", "r²SCAN can make the volume of a compound of divalent Eu 5% too small. It also binds trivalent Eu too weakly, by about 0.6 eV for each Eu atom beyond its usual error, in our test against measurement.", "r²SCAN+U can choose the wrong magnetic order, or give one to a crystal that really has none."], "caution": "Some of these results are doubtful; see the notes after them.", "structure": {"cell": {"a": 5.508, "b": 5.527, "c": 5.541, "alpha": 90.7, "beta": 118.69, "gamma": 119.62}, "sites": [["Eu", "2i", 0.4926, 0.7392, 0.2365], ["V", "1a", 0, 0, 0], ["Mo", "1g", 0, 0.5, 0.5], ["O", "2i", -0.0093, 0.2914, 0.1949], ["O", "2i", 0.08, 0.833, 0.3371], ["O", "2i", 0.5144, 0.7094, 0.8042]], "relaxed_in": "r²SCAN+U (U = 1 eV on V and 2.7 eV on Mo)", "before_relaxation": {"source": "a calculated one from the Open Quantum Materials Database", "space_group": "P-1", "cell": {"a": 5.468, "b": 5.471, "c": 5.493, "alpha": 90.11, "beta": 119.85, "gamma": 119.52}, "sites": [["Eu", "2i", 0.4935, 0.7418, 0.2408], ["V", "1a", 0, 0, 0], ["Mo", "1g", 0, 0.5, 0.5], ["O", "2i", 0.008, 0.2998, 0.2107], ["O", "2i", 0.0595, 0.8168, 0.3292], ["O", "2i", 0.4983, 0.7186, 0.786]]}}, "values": {"formation_energy_eV_per_atom": -2.842, "energy_above_hull_meV_per_atom": 21, "band_gap_eV": 0.0, "states_at_fermi_level_per_eV_per_atom": 0.94, "unenhanced_sommerfeld_coefficient_mJ_per_K2_per_mol_of_atoms": 2.22, "density_g_per_cm3": 7.47, "volume_Å3_per_atom": 12.16, "magnetic_order": "antiferromagnetic", "kind_of_order_is_decided_in_this_method": true, "net_moment_μB_per_formula_unit": 0.0, "dimensions_of_bonding": 3, "is_polar": false, "nearest_neighbours_Å": {"V–O": 1.96, "Mo–O": 2.0, "Eu–O": 2.4}, "neighbours": {"Eu": "12 O at 2.40 to 3.21 Å [distorted EuO₁₂ cuboctahedron]", "V": "6 O (4 at 1.96 and 2 at 2.05 Å) [VO₆ octahedron]", "Mo": "6 O (4 at 2.00 and 2 at 2.08 Å) [MoO₆ octahedron, angles 86 to 94°]", "O1": "1 V at 1.96 Å, 1 Mo at 2.00 Å (V–O–Mo 158°) and 3 Eu (1 at 2.50, 1 at 2.54 and 1 at 3.04 Å)", "O2": "1 Mo at 2.00 Å, 1 V at 2.05 Å (Mo–O–V 153°) and 3 Eu (1 at 2.40, 1 at 2.77 and 1 at 2.85 Å)", "O3": "1 V at 1.96 Å, 1 Mo at 2.08 Å (V–O–Mo 159°) and 4 Eu (2 at 2.46 to 2.47 and 2 at 3.08 to 3.10 Å)"}, "shortest_distances_of_other_pairs_Å": {"Eu–V": 3.34, "Eu–Mo": 3.38, "Eu–Eu": 3.76, "V–Mo": 3.89}, "lowest_mixture_of_other_formulas": [{"formula": "EuVO3", "space_group": "C2/m", "share_of_atoms": 0.5, "formation_energy_eV_per_atom": -3.026, "structure_is_by_analogy": true}, {"formula": "EuMoO3", "space_group": "P2_1/c", "share_of_atoms": 0.5, "formation_energy_eV_per_atom": -2.7, "structure_is_by_analogy": true}], "energy_above_that_mixture_meV_per_atom": 21}, "notes_on_the_results": {"notes": ["One compound that might be among its lowest competing phases, Eu₄Mo₄O₁₁ (from the Materials Project, space group Pbam, with 76 atoms in its primitive cell), went uncalculated, so the energy above the hull may be too low.", "DFT reaches this structure both by itself and after a learned potential has taken the relaxation's first steps. No distortion of lower symmetry was looked for, except any that an order of spins or orbitals brings, so the crystal may be unstable against one.", "The states at the Fermi level are averaged over about 0.1 eV. Its bands overlap so little that this average may be what gives it most of them, so they and the Sommerfeld coefficient are only rough.", "Through its 12 O, Eu shares faces with 6 Eu, 4 V and 4 Mo, and corners with 12 Eu. Through its 6 O, V shares faces with 8 Eu, and corners with 6 Mo. Through its 6 O, Mo shares faces with 8 Eu, and corners with 6 V.", "The formation energy is relative to distorted bcc Eu (antiferromagnetic in r²SCAN), V's fitted energy, Mo's fitted energy and O₂'s fitted energy.", "Its Eu has a moment of about 6 μB, which marks it as trivalent, or nearly so. The real trivalent ion has no moment in its ground state, since its orbital moment, which is left out here, cancels its spin. r²SCAN+U also puts its one empty majority-spin 4f level at or just above the Fermi level, which closes any real gap or makes it far too narrow.", "Occupations of the d shells' natural orbitals, out of 1 for each spin, with U = 2.7 eV on Mo and 1 eV on V: V, majority 0.94, 0.87, 0.28, 0.22, 0.20 and minority 0.24, 0.21, 0.13, 0.10, 0.09; Mo, majority 0.97, 0.95, 0.38, 0.33, 0.32 and minority 0.33, 0.31, 0.23, 0.19, 0.17.", "The electrons with a U may settle in several states, and this is the lowest that a search found in this cell.", "Any gap is under 0.05 eV, as the valence and conduction bands touch or nearly do. r²SCAN puts europium's filled 4f states too high, which often closes a gap. In that functional the crystal's electrons nearly fill whole bands, so the real one may well be a semiconductor."]}, "run_times": {"relaxation_and_ground_state": ["The learned potential PET-OMat, first guess at the structure, which DFT may not use (10 atoms): 8 s on 4 vCPUs (AMD EPYC).", "r²SCAN+U single point, 15 runs (spin-polarised): from 19 s (20 atoms, 24 k-points, light settings) to 71 s (10 atoms, 100 k-points) on 4 vCPUs (Intel Xeon), summing to 9.3 min.", "r²SCAN+U single point, 23 runs (spin-polarised): from 7 s (10 atoms, 6×6×6 k-mesh, light settings) to 45 s (20 atoms, 105 k-points, light settings) on 16 vCPUs, summing to 8.6 min.", "r²SCAN+U search for the lowest filling of the orbitals, 3 runs (spin-polarised, light settings): from 65 s (20 atoms, 12 k-points) to 5.1 min (10 atoms, 3×3×3 k-mesh) on 4 vCPUs (Intel Xeon), summing to 9.8 min.", "r²SCAN+U relaxation, 6 runs (spin-polarised): from 17 s (10 atoms, 5×5×5 k-mesh, 11 steps) to 2.2 min (10 atoms, 7×7×7 k-mesh, 10 steps) on 16 vCPUs, summing to 6.8 min.", "r²SCAN+U single point with band energies (20 atoms, 450 k-points, bands at 454 k-points, spin-polarised): 50 s on 16 vCPUs (AMD EPYC).", "Together these used 5.6 vCPU-hours."]}}